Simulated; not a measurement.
{"formula": "Li2Ba3V2O7Cl4", "space_group": "C2/m", "property": "Bader charges", "method": {"name": "r²SCAN, with Bader's analysis of the density", "program": "our DFT code", "known_error": "In our tests on over 100 crystals, our DFT code's and VASP's mean charges of an element differed by 0.01 e in the median, and by about 0.3 e at most, in perchlorates, where our DFT code's match a calculation with all the electrons."}, "notes": ["Sites are numbered by element in the order of the structure's list, and are given only where an element's atoms differ by 0.05 e or more.", "A Bader charge is not an oxidation state: in a salt it's usually smaller, and in an alloy it also counts how the atoms share the space.", "Our own script averages the atoms' charges, and gives any maximum of the density on a bond between two like atoms of a non-metal or metalloid to those atoms.", "The remaining notes are on the crystal's structure and ground state.", "In a chromate or an alkali metal's vanadate, the gap in r²SCAN can be too wide, as four were by 15 to 23% in our tests."], "structure": {"cell": {"a": 16.102, "b": 5.779, "c": 14.409, "beta": 90.33}, "sites": [["Li", "4e", 0.25, 0.25, 0], ["Li", "4i", 0.1973, 0, 0.3835], ["Ba", "2a", 0, 0, 0], ["Ba", "2c", 0, 0, 0.5], ["Ba", "4i", 0.3646, 0, 0.7727], ["Ba", "4i", 0.365, 0, 0.2204], ["V", "4i", 0.0032, 0, 0.2484], ["V", "4i", 0.1893, 0, 0.6268], ["O", "4i", 0.0882, 0, 0.6794], ["O", "4i", 0.0872, 0, 0.318], ["O", "4i", 0.1701, 0, 0.5128], ["O", "8j", 0.0022, 0.2327, 0.178], ["O", "8j", 0.242, 0.2352, 0.6647], ["Cl", "4i", 0.185, 0, 0.8794], ["Cl", "4i", 0.1878, 0, 0.1211], ["Cl", "4i", 0.3837, 0, 0.9985], ["Cl", "4i", 0.4957, 0, 0.3847]], "relaxed_in": "r²SCAN", "starting_structure": "a measured one from the Crystallography Open Database"}, "values": {"mean_charges_e": {"Li": 0.9, "Ba": 1.65, "V": 2.24, "O": -1.13, "Cl": -0.84}, "charges_of_unlike_sites_e": {"O1": -1.19, "O2": -1.11, "O3": -1.09, "O4": -1.1, "O5": -1.14}, "mean_basin_volumes_Å3": {"Li": 3.3, "Ba": 24.6, "V": 7.4, "O": 16.7, "Cl": 29.3}}, "ground_state": {"method": "r²SCAN", "program": "our DFT code", "energy_above_hull_meV_per_atom": 0, "magnetic_order": "none"}, "run_times": {"this_property": ["Our DFT code, r²SCAN single point with Bader charges (36 atoms, 80 k-points): 29 s on 16 vCPUs (AMD EPYC)."]}}